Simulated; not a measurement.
{"formula": "NbCrCo", "space_group": "Amm2", "property": "plasma frequency and Fermi velocity", "method": {"name": "r²SCAN", "program": "The DFT code and BoltzTraP2 26.3.1", "known_error": "In our tests on 28 metals, its plasma frequencies missed the measured ones by 13% in the median and were mostly too high, most of all in the magnets Fe and FeSn, at 1.7 and 2.6 times the measured."}, "notes": ["BoltzTraP2 interpolated the bands from 571 irreducible k-points. The sums over the Fermi surface are at 300 K, without spin–orbit coupling. The plasma frequency is Drude's, unscreened. All electrons are taken to have one mean free path λ, which isn't calculated. Correlations that make electrons heavier are left out.", "These are the figures of the magnetic order that is given, and can change much with that order.", "The remaining notes are on the crystal's structure and ground state.", "r²SCAN puts the magnetic metals Cr, Fe and Co too low in energy beside many of their compounds, so one that has been made can seem unstable, most of all where that element is among its competing phases.", "r²SCAN can give a metal moments that are too large, or that the real one lacks, and can choose the wrong order."], "caution": "The crystal's structure or ground state is in some doubt; see the notes after the results.", "values": {"plasma_frequency_eV": 2.27, "rms_fermi_velocity_1e5_m_per_s": 1.71, "resistivity_times_mean_free_path_1e-16_ohm_m2": 17.9, "lowest_plasma_frequency_eV": 2.14, "highest_plasma_frequency_eV": 2.39, "resistivity_times_mean_free_path_along_best_axis_1e-16_ohm_m2": 16.0, "resistivity_times_mean_free_path_along_worst_axis_1e-16_ohm_m2": 19.5, "spin_polarisation_of_current_percent": 6}, "structure": {"cell": {"a": 7.981, "b": 4.808, "c": 8.348}, "sites": [["Nb", "4c", 0.191, 0, 0], ["Nb", "4c", 0.3155, 0, 0.332], ["Cr", "2a", 0, 0, 0.4953], ["Cr", "2b", 0.5, 0, 0.8294], ["Cr", "4d", 0, 0.244, 0.2509], ["Co", "4c", 0.2502, 0, 0.6645], ["Co", "4e", 0.5, 0.246, 0.0797]], "relaxed_in": "r²SCAN", "starting_structure": "a calculated one, made by putting other elements into a structure from the Materials Project or the Crystallography Open Database and relaxing it with the learned potential PET-OMat"}, "ground_state": {"method": "r²SCAN", "program": "dft", "energy_above_hull_meV_per_atom": 121, "magnetic_order": "ferromagnetic", "kind_of_order_is_decided_in_this_method": false}, "notes_on_the_results": {"notes": ["The plasma frequency is 2.39 eV along a, 2.28 along c and 2.14 along b, with a root mean square of 2.27.", "The resistivity times λ is 16.0 × 10⁻¹⁶ Ω m² along a, 18.6 along c and 19.5 along b, with a harmonic mean of 17.9.", "The mean plasma frequency is 1.66 eV for the majority spin and 1.56 eV for the minority spin, which add in squares. In these sums the two spins have 0.42 and 0.49 states per eV and atom, with root-mean-square velocities of 1.84 and 1.59 × 10⁵ m/s. With one relaxation time, the current's spin polarisation is 6%, in favour of the majority spin.", "The remaining notes are on the crystal's structure and ground state.", "The magnetic order is undecided, since the lowest states are too close to rank with confidence."]}, "run_times": {"this_property": ["r²SCAN single point with band energies, 6 runs (12 atoms, 600 k-points, spin-polarised): from 48 s (bands at 93 k-points) to 2.0 min (bands at 286 k-points) on 16 vCPUs, summing to 7.9 min.", "BoltzTraP2, band interpolation and Boltzmann transport, 3 runs (12 atoms, 20 bands): from 6 s (221 irreducible k-points) to 7 s (571 irreducible k-points) on 4 vCPUs (AMD EPYC), summing to 20 s.", "Together these used 2.1 vCPU-hours."]}}